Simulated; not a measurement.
{"material": "A free film of monoclinic (P2₁/c) Hf0.5Zr0.5O2 with (001) faces, 12 layers of cations thick, at its crystal's own lattice, bare", "series": ["A free film of monoclinic (P2₁/c) Hf0.5Zr0.5O2 with (001) faces, at its crystal's own lattice, bare. What changes is the thickness.", "A free film of a compound in the phase monoclinic (P2₁/c) with (001) faces, 12 layers of cations thick, at its crystal's own lattice, bare. What changes is the compound.", "A free film of Hf0.5Zr0.5O2 with faces that come from the fluorite cube's {100}, 12 layers of cations thick, at its crystal's own lattice, bare. What changes is the phase and its face."], "method": "Plane-wave PAW DFT in VASP 6.6.1, with static nuclei and a 600 eV cutoff, on a neutral periodic film of Hf12Zr12O48 with 14 Å of vacuum and a dipole correction. It was cut from the crystal's r²SCAN+rVV10 structure (indexed on a cell of 5.109, 5.208 and 5.269 Å at 90.0°, 99.2° and 90.0°), with a face of 5.109 × 5.208 Å at 90.0°. Hf and Zr fill alternate planes, which cross the film. Energies are on a 2×2 k-mesh that is shifted off Γ. Levels are on a 2×2 one with Γ, which can miss a band's edge, and so are HSE06's energies, as differences from r²SCAN+rVV10's. One-shot HSE06 is HSE06's energy and levels on r²SCAN+rVV10's orbitals, without self-consistency. There is no vibrational energy, substrate or electrode. The learned potential PET-MAD, with an electrostatic term of ours, relaxed 324 arrangements of a face on 1 cut between the layers of cations, with the inside held, and then 10 whole films. It also relaxed 3 starts made from the forms that like films take at another thickness or strain, in a smaller cell or in a like compound, or from its own with Hf and Zr exchanged. With steps from PET-MAD, r²SCAN+rVV10 relaxed 1 structure. No larger cell was searched, and no other phase unless this film or a like one fell into it. Every atom was free, with no symmetry. The other functionals' values are single points on that structure and on its crystal's. By our own marks, a film keeps its phase if at most a twentieth of its middle layers' bonds break, as few are new, and as vectors they lie within 0.42 Å of the crystal's on average. A bond that moves by over 1.2 Å counts as broken.", "known_errors": ["r²SCAN+rVV10's bare surface energies, as means over Wulff shapes, against 17 measured on oxides, nearly all by calorimetry on powders: 28% off on average (our mark is 25%), and 7 are too large in size; the changes between them are 79% off (mark 50%), and 37 of 49 go the right way. This missed our marks. The measurements disagree too: monoclinic ZrO2 has 3.45 J/m² by its heat of solution (Radha et al., 2009), and 1.93 by that of adsorbing water (Drazin and Castro, 2015).", "r²SCAN+rVV10's shifts of the outer atoms, against 18 from diffraction on TiO2, Al2O3, MgO and ZnO: 64% off on average (our mark is 40%), and 12 are too large in size; 16 of 18 have the right sign. This missed our marks.", "The crystals' ionisation energies in HSE06, one-shot or self-consistent, against 9 from photoemission on oxides and GaN: 7% off on average (our mark is 10%), and 3 are too large in size; the changes between them are 71% off (mark 50%), and 24 of 27 go the right way. This missed our marks.", "A search with twice the effort, from another seed, found a lower form, by over 0.02 J/m², in 0 of 40 bare films that keep their phase. The largest gain was 0.00 J/m², or 0% of their mean surface energy.", "The records give the forms so found, but a film with no such start may have missed as much.", "In PBEsol, Quantum ESPRESSO's energies for each area differ from VASP's by 1.1% on average, in 82 of our bare films.", "On average over the 306 of our bare Hf0.5Zr0.5O2 films that had both, one-shot HSE06 differs from self-consistent HSE06 by 0.2% in the energy for each area, +0.05 eV (+0.6%) in the ionisation energy and +0.13 eV (+2.4%) in the gap."], "thickness_at_the_crystal's_density_nm": 3.12, "r²SCAN+rVV10_phase": "Of the 70 bonds that its middle has as cut, it has broken 0, and it has made 0 new. As vectors they lie 0.03 Å from the crystal's. The coordination there is 6.7. So it keeps its phase.", "energies": {"about": "The film's energy over that of its crystal, for the area of its two faces, so it's their mean.", "surface_energy_J_per_m2": {"r²SCAN+rVV10": 1.932, "r²SCAN": 1.672, "PBEsol": 1.623, "LDA": 1.916, "one-shot HSE06": 1.545, "spread_as_percent_of_the_main_value": 20}, "the_compound's_usual_phase": "monoclinic (P2₁/c)", "the_film's_energy_over_that_phase's_crystal_meV_per_cation": {"r²SCAN+rVV10": 267.8, "r²SCAN": 231.6, "PBEsol": 224.7, "LDA": 265.3, "one-shot HSE06": 213.8}, "its_own_crystal's_part_of_that_meV_per_cation": {"r²SCAN+rVV10": 0.4, "r²SCAN": 0.3, "PBEsol": 0.1, "LDA": 0.3, "one-shot HSE06": 0.1}}, "r²SCAN+rVV10_stress": {"about": "The film's stress beyond its crystal's, as the mean of its two faces. It's positive where a face would shrink, and x is along the cell's first axis.", "surface_stress_N_per_m": {"xx": 3.07, "yy": 4.48, "xy": 5.47}}, "levels_eV": {"the_top's_vacuum_over_the_bottom's": {"r²SCAN+rVV10": 0.29, "r²SCAN": 0.29, "PBEsol": 0.27, "LDA": 0.26}, "about_the_edges": "Against the vacuum beside each face. The film's own edges are its last filled and first empty levels, wherever in the film they lie. The crystal's edges are those of the bulk, placed by the mean potential at the middle layers' cations, so they leave out surface states and confinement.", "the_film's_own_edges": {"r²SCAN+rVV10": {"top": {"ionisation_energy": 7.31, "electron_affinity": 3.64}, "bottom": {"ionisation_energy": 7.02, "electron_affinity": 3.35}, "gap": 3.68}, "one-shot HSE06": {"top": {"ionisation_energy": 8.08, "electron_affinity": 3.19}, "bottom": {"ionisation_energy": 7.79, "electron_affinity": 2.9}, "gap": 4.89}}, "the_crystal's_edges": {"r²SCAN+rVV10": {"top": {"ionisation_energy": 7.81, "electron_affinity": 3.49}, "bottom": {"ionisation_energy": 7.52, "electron_affinity": 3.2}, "gap": 4.32}, "one-shot HSE06": {"top": {"ionisation_energy": 8.54, "electron_affinity": 3.03}, "bottom": {"ionisation_energy": 8.25, "electron_affinity": 2.74}, "gap": 5.51}}}, "r²SCAN+rVV10_structure": {"about": "Coordinations are Hoppe's effective ones, with their weighted bond lengths. An anion's charge is Bader's, with its hydrogens'. A face's anions are those down to 1.2 Å under its outer layer of cations.", "space_group_within_0.05_A": "P1", "its_cut_leaves_two_like_faces": true, "the_crystal": {"coordination": 6.7, "bond_A": 2.134, "bader_charge_e": 2.66, "anions": ["4 O on 3 cations at 2.09 Å, -1.31 e", "4 O on 4 cations at 2.20 Å, -1.36 e"]}, "layers_of_cations_from_the_top": {"coordination": [4.9, 6.4, 6.6, 6.7, 6.7, 6.7, 6.7, 6.7, 6.7, 6.6, 6.3, 4.9], "bond_A": [2.062, 2.125, 2.131, 2.133, 2.134, 2.134, 2.134, 2.134, 2.133, 2.131, 2.122, 2.061], "bader_charge_e": [2.6, 2.66, 2.66, 2.66, 2.66, 2.66, 2.66, 2.66, 2.66, 2.66, 2.66, 2.59]}, "spacings_between_them_A": [2.642, 2.628, 2.617, 2.612, 2.61, 2.608, 2.61, 2.614, 2.621, 2.633, 2.642], "their_changes_from_the_crystal's_percent": [1.6, 1.1, 0.6, 0.4, 0.3, 0.3, 0.3, 0.5, 0.8, 1.2, 1.6], "each_face's_anions_and_any_foreign_ones_inside": {"top": ["2 O on 2 cations at 2.04 Å, -1.28 e", "1 O on 3 cations at 2.05 Å, -1.28 e", "1 O on 4 cations at 2.24 Å, -1.37 e"], "bottom": ["2 O on 2 cations at 2.03 Å, -1.27 e", "1 O on 3 cations at 2.05 Å, -1.28 e", "1 O on 4 cations at 2.24 Å, -1.37 e"]}, "cell_A": [[5.109, 0.0, 0.0], [0.0, 5.208, 0.0], [0.0, 0.0, 44.9]], "fractional_positions": {"O": "0.8851 0.7031 0.8441; 0.4374 0.1965 0.8362; 0.3651 0.7008 0.8076; 0.9705 0.2514 0.7980; 0.8967 0.7668 0.7869; 0.5205 0.3258 0.7749; 0.4241 0.8271 0.7501; 0.0562 0.2554 0.7368; 0.9649 0.7418 0.7297; 0.6062 0.1737 0.7155; 0.5018 0.6683 0.6926; 0.1406 0.2451 0.6775; 0.0450 0.7596 0.6719; 0.6922 0.3338 0.6566; 0.5822 0.8389 0.6349; 0.2249 0.2588 0.6189; 0.1273 0.7431 0.6139; 0.7773 0.1657 0.5981; 0.6639 0.6612 0.5770; 0.3084 0.2428 0.5606; 0.2104 0.7588 0.5558; 0.8613 0.3376 0.5399; 0.7466 0.8416 0.5190; 0.3918 0.2594 0.5024; 0.2935 0.7432 0.4977; 0.9444 0.1640 0.4818; 0.8301 0.6605 0.4609; 0.4749 0.2417 0.4443; 0.3770 0.7575 0.4395; 0.0268 0.3357 0.4239; 0.9146 0.8385 0.4025; 0.5580 0.2593 0.3862; 0.4608 0.7440 0.3812; 0.1080 0.1681 0.3661; 0.0006 0.6656 0.3439; 0.6401 0.2407 0.3282; 0.5454 0.7547 0.3224; 0.1876 0.3261 0.3084; 0.0878 0.8276 0.2848; 0.7195 0.2608 0.2704; 0.6299 0.7478 0.2630; 0.2641 0.1822 0.2508; 0.1745 0.6768 0.2248; 0.7850 0.2310 0.2133; 0.7173 0.7436 0.2017; 0.3218 0.2950 0.1932; 0.2614 0.8022 0.1636; 0.8050 0.2835 0.1559", "Zr": "0.1248 0.9540 0.8244; 0.1893 0.5448 0.7666; 0.2711 0.9579 0.7084; 0.3544 0.5437 0.6502; 0.4378 0.9591 0.5920; 0.5210 0.5426 0.5339; 0.6043 0.9591 0.4759; 0.6878 0.5419 0.4177; 0.7716 0.9583 0.3594; 0.8561 0.5411 0.3010; 0.9437 0.9554 0.2419; 0.0287 0.5310 0.1811", "Hf": "0.6632 0.4669 0.8179; 0.7502 0.0451 0.7580; 0.8367 0.4594 0.6992; 0.9211 0.0433 0.6408; 0.0048 0.4592 0.5826; 0.0881 0.0428 0.5245; 0.1714 0.4585 0.4664; 0.2546 0.0428 0.4082; 0.3380 0.4571 0.3501; 0.4212 0.0440 0.2918; 0.5007 0.4567 0.2336; 0.5649 0.0437 0.1768"}}, "run_times": ["a crystal's r²SCAN+rVV10 relaxation in VASP, with steps from PET-MAD, 2 runs (12 atoms): 255 to 263 s each on 16 vCPUs (AMD EPYC).", "a search of the faces with the learned potential PET-MAD, 2 runs (72 atoms): 146 to 370 s each on 16 vCPUs (AMD EPYC).", "a film's r²SCAN+rVV10 relaxation in VASP, with steps from PET-MAD (72 atoms): 1,620 s on 32 vCPUs (AMD EPYC).", "relaxations with the learned potential PET-MAD (72 atoms): 55 s on 8 vCPUs (AMD EPYC).", "a film's single points in VASP, in r²SCAN+rVV10, r²SCAN, PBEsol and the LDA, with Bader's charges by critic2 (72 atoms): 1,401 s on 32 vCPUs (AMD EPYC).", "a film's one-shot HSE06 single point in VASP, after one in r²SCAN+rVV10 (72 atoms): 1,847 s on 16 vCPUs (Intel Xeon).", "a crystal's single points in VASP, in r²SCAN+rVV10, r²SCAN, PBEsol and the LDA, with Bader's charges by critic2 (12 atoms): 230 s on 8 vCPUs (AMD EPYC).", "a crystal's one-shot HSE06 single point in VASP, after one in r²SCAN+rVV10, 3 runs (12 atoms): 151 to 210 s each on 8 vCPUs (AMD EPYC).", "a crystal's single points in VASP, in r²SCAN+rVV10, r²SCAN, PBEsol and the LDA, with Bader's charges by critic2, 2 runs (12 atoms): 261 to 322 s each on 16 vCPUs (AMD EPYC)."]}